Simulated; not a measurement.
{"formula": "RbKAgBr3", "space_group": "P2_1/m", "property": "band gap", "method": {"name": "HSE06, without phonons or spin–orbit coupling, but for the values that name the coupling", "program": "dft", "known_error": "In our tests on 80 compounds of Cu or Ag, HSE06 missed the measured gap by 0.35 eV on average, and was usually too narrow."}, "notes": ["Coordinates of k are in the reciprocal axes of the conventional cell."], "structure": {"cell": {"a": 9.658, "b": 4.468, "c": 9.949, "beta": 102.94}, "sites": [["Rb", "2e", 0.188, 0.25, 0.2196], ["K", "2e", 0.6584, 0.25, 0.1519], ["Ag", "2e", 0.0803, 0.25, 0.5842], ["Br", "2e", 0.0946, 0.25, 0.8549], ["Br", "2e", 0.5683, 0.25, 0.8221], ["Br", "2e", 0.7874, 0.25, 0.4897]], "relaxed_in": "r²SCAN+rVV10", "starting_structure": "a calculated one from the Alexandria database"}, "values": {"band_gap_eV": 3.78, "gap_type": "direct", "valence_top_at": "Γ", "conduction_bottom_at": "Γ", "least_direct_gap_eV": 3.78, "band_gap_with_spin_orbit_eV": 3.69}, "ground_state": {"method": "r²SCAN+rVV10", "program": "dft", "energy_above_hull_meV_per_atom": 38, "band_gap_eV": 2.93, "magnetic_order": "none"}, "notes_on_the_results": {"notes": ["The valence bands are as high at the zone-boundary point k = (0.5, 0, −0.5), to within 0.01 eV.", "The gap with spin–orbit coupling is HSE06's, less the 0.09 eV that the coupling takes from the gap in r²SCAN on this structure."]}, "run_times": {"this_property": ["HSE06 single point with band energies (12 atoms, 30 k-points, bands at 7 k-points): 20 s on 16 vCPUs (Intel Xeon).", "r²SCAN single point, 2 runs (12 atoms): 13 s (30 k-points) and 26 s (90 k-points) on 4 vCPUs (Intel Xeon).", "r²SCAN single point with band energies (12 atoms, 30 k-points, bands at 68 k-points): 13 s on 16 vCPUs (Intel Xeon).", "r²SCAN single point with band energies (12 atoms, 30 k-points, bands at 21 k-points): 22 s on 4 vCPUs (Intel Xeon).", "r²SCAN+SOC single point with band energies (12 atoms, 30 k-points, with a search for the band edges over many further k-points): 19 s on 16 vCPUs (Intel Xeon).", "Together these used 18 vCPU-minutes.", "Of these, the runs added for a study of the band edges with spin–orbit coupling (methods run: r²SCAN, r²SCAN+SOC) used 13 vCPU-minutes.", "A calculation may also rest on runs that weren't added for it."]}}